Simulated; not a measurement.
{"formula": "SrAl2O4", "space_group": "P2_1", "property": "relaxed structure and ground state", "method": {"name": "PBEsol", "program": "VASP 6.6.1", "in_general": "The crystal is relaxed with density functional theory in VASP, a plane-wave PAW code, using PBEsol, a GGA functional, with spin. DFT starts from a learned potential's guess (PET-MAD or PET-OMat) where that lies near the starting structure, and from the starting structure too where the guess goes far. A few collinear magnetic orders are tried wherever a moment survives, and the relaxation keeps the starting symmetry unless such an order lowers it. All this is at 0 K, for perfectly ordered crystals, without zero-point energy, spin–orbit coupling, a Hubbard U or long-range dispersion forces. VASP gives the energies, forces and stresses, and our own optimiser moves the atoms and the cell, with the stress corrected for the finite cutoff."}, "values": {"volume_Å3_per_atom": 13.65, "density_g_per_cm3": 3.57, "formation_energy_eV_per_atom": -3.093, "band_gap_eV": 4.2, "least_direct_gap_eV": 4.28, "magnetic_order": "none"}, "structure": {"cell": {"a": 5.167, "b": 8.799, "c": 8.426, "beta": 93.6}, "sites": [["Sr", "2a", 0.1985, 0, 0.0309], ["Sr", "2a", 0.2521, 0.9924, 0.4881], ["Al", "2a", 0.1982, 0.3224, 0.3205], ["Al", "2a", 0.2209, 0.3241, 0.7093], ["Al", "2a", 0.2723, 0.6539, 0.2006], ["Al", "2a", 0.2892, 0.6617, 0.8101], ["O", "2a", 0.0621, 0.1981, 0.8323], ["O", "2a", 0.0999, 0.829, 0.7955], ["O", "2a", 0.0975, 0.5094, 0.7327], ["O", "2a", 0.1123, 0.2725, 0.5139], ["O", "2a", 0.3451, 0.5024, 0.3316], ["O", "2a", 0.3589, 0.6035, 0.0087], ["O", "2a", 0.4069, 0.1749, 0.2699], ["O", "2a", 0.4366, 0.8229, 0.2644]], "relaxed_in": "PBEsol", "starting_structure": "a measured one from the Crystallography Open Database", "before_relaxation": {"space_group": "P2_1", "cell": {"a": 5.163, "b": 8.816, "c": 8.447, "beta": 93.42}, "sites": [["Sr", "2a", 0.202, 0, 0.0292], ["Sr", "2a", 0.2507, 0.9929, 0.4905], ["Al", "2a", 0.2025, 0.3222, 0.3191], ["Al", "2a", 0.2236, 0.3244, 0.7087], ["Al", "2a", 0.2713, 0.6535, 0.2003], ["Al", "2a", 0.2842, 0.6615, 0.8105], ["O", "2a", 0.064, 0.1959, 0.826], ["O", "2a", 0.094, 0.8239, 0.794], ["O", "2a", 0.102, 0.5089, 0.735], ["O", "2a", 0.124, 0.2739, 0.513], ["O", "2a", 0.345, 0.4999, 0.327], ["O", "2a", 0.349, 0.6049, 0.01], ["O", "2a", 0.411, 0.1769, 0.264], ["O", "2a", 0.436, 0.8189, 0.265]]}}, "measured": ["Measured at an unlisted temperature: a = 5.163 Å, b = 8.816 Å, c = 8.447 Å and β = 93.42° (Zeitschrift für anorganische und allgemeine Chemie, 1981; COD 2002284). The relaxed volume is 0.4% smaller. In the measured cell, the relaxed fractional coordinates put every atom within 0.07 Å of its measured place."], "notes_on_the_results": {"notes": ["Relaxed SrAl₂O₄: space group P2_1, 28 atoms in the primitive cell, 13.65 Å³ per atom, 3.57 g/cm³", "Neighbours: Sr1 has 8 O at 2.49 to 3.22 Å and 4 Al at 3.22 to 3.38 Å [2 more O at 3.59 to 3.63 Å]. Sr2 has 7 O (6 at 2.50 to 2.70 and 1 at 3.11 Å) [2 more O at 3.53 to 3.61 Å]. Al1, Al2, Al3 and Al4 have 4 O at 1.75 to 1.78 Å [AlO₄ tetrahedron, angles 102 to 116°]. O1, O2 and O6 have 2 Al at 1.76 to 1.78 Å (118 to 138° apart) and 2 Sr (1 at 2.49 to 2.52 and 1 at 3.02 to 3.22 Å). O3, O4, O7 and O8 have 2 Al at 1.75 to 1.78 Å (120 to 136° apart) and 2 Sr at 2.51 to 2.74 Å. O5 has 2 Al at 1.76 Å (125° apart) and 1 Sr at 2.50 Å. The shortest Al–Al distance is 3.03 Å and Sr–Sr 3.85 Å.", "Formation energy: −3.093 eV per atom, from fcc Sr (space group Fm-3m), fcc Al (space group Fm-3m) and O₂ molecules.", "Magnetism: no moments survive from a start with parallel spins.", "Band gap (PBEsol): 4.20 eV, indirect, from the zone-boundary point k = (0.5, 0, 0) to Γ. The least direct gap is 4.28 eV, at Γ. Here k is in the reciprocal axes of the conventional cell."]}, "run_times": {"this_calculation": ["The learned potential PET-MAD, first guess at the structure, which DFT may not use (28 atoms): 14 s on 4 vCPUs (Intel Xeon).", "VASP, PBEsol single point, 2 runs (28 atoms): 79 s (12 k-points, spin-polarised, light settings) and 3.4 min (54 k-points) on 32 vCPUs (AMD EPYC).", "The learned potential PET-OMat, finite-difference Hessian to precondition DFT's relaxation (28 atoms): 14 s on 4 vCPUs (Intel Xeon).", "VASP, PBEsol relaxation (28 atoms, 12 k-points, 3 steps): 4.1 min on 32 vCPUs (AMD EPYC).", "VASP, PBEsol single point with band energies (28 atoms, 24 k-points, bands at 97 k-points): 11 min on 32 vCPUs (AMD EPYC).", "Together these used 11 vCPU-hours."]}}